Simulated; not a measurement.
{"formula": "C20H14O2", "space_group": "P-1", "property": "doping limits", "method": {"name": "r²SCAN+rVV10 supercells of the charged native defects, at one k-point, corrected for their size, and set against HSE06's band edges", "program": "VASP 6.6.1, with our DFT code for the band edges and the permittivity, and pydefect 0.10.1 for the correction", "known_error": "Where two crystals' limits differed by 0.75 eV or more, the one with the lower value had reached the higher measured carrier density in 26 of 26 p-type pairs, mostly against three oxides, and 36 of 47 n-type ones, and in wide gaps the limits can be too hopeful by 0.7 eV or more."}, "notes": ["A limit is the Fermi level at which the first of these native defects costs nothing, and says nothing of whether a dopant dissolves or is shallow.", "The remaining notes are on the crystal's structure and ground state.", "In a crystal of molecules, the gap in r²SCAN+rVV10 was typically 35 to 45% narrower than by G₀W₀ in our tests."], "caution": "Some of these results are doubtful; see the notes after them.", "values": {"host_band_gap_eV": 3.58, "p_type_limit_above_valence_band_eV": null, "n_type_limit_below_conduction_band_eV": null, "growth_for_these_limits": "the only one that competing phases leave"}, "structure": {"cell": {"a": 6.359, "b": 7.184, "c": 8.686, "alpha": 68.93, "beta": 82.37, "gamma": 63.92}, "sites": [["C", "2i", 0.0099, 0.1834, 0.1372], ["C", "2i", 0.0321, 0.2068, 0.2852], ["C", "2i", 0.1636, 0.213, 0.0104], ["C", "2i", 0.2087, 0.262, 0.3074], ["C", "2i", 0.2454, 0.2656, 0.4713], ["C", "2i", 0.3407, 0.2658, 0.0328], ["C", "2i", 0.3538, 0.589, 0.3617], ["C", "2i", 0.363, 0.2909, 0.1799], ["C", "2i", 0.3753, 0.3898, 0.4825], ["C", "2i", 0.4787, 0.6972, 0.3788], ["H", "2i", 0.0836, 0.8211, 0.6144], ["H", "2i", 0.1258, 0.862, 0.878], ["H", "2i", 0.1479, 0.1945, 0.8943], ["H", "2i", 0.2342, 0.6616, 0.2568], ["H", "2i", 0.4621, 0.2867, 0.9354], ["H", "2i", 0.463, 0.8519, 0.2863], ["H", "2i", 0.5051, 0.326, 0.1981], ["O", "2i", 0.1784, 0.1618, 0.5972]], "relaxed_in": "r²SCAN+rVV10", "starting_structure": "a measured one from the Crystallography Open Database"}, "ground_state": {"method": "r²SCAN+rVV10", "program": "our DFT code", "energy_above_hull_meV_per_atom": 198, "magnetic_order": "none"}, "notes_on_the_results": {"notes": ["The limits are from vacancies of C, H and O; interstitial C, H and O; the antisites C on H, C on O, H on C, H on O, O on C and O on H. Of the sites of C and H, only three each were calculated. Net charges are in brackets, with any spin. The elements' usual charges are no guide here, so each is taken with its electrons paired at growing charges of both signs, up to one that is too great for it, and beyond 4 only as far as its ions' full charges lead. Unpaired electrons are tried where one of those states has a level for them. A listed state needn't be the defect's stable one anywhere in the gap, and at a high charge may include carriers that the host traps beside it. A defect that rebuilds its bonds in a way that wasn't calculated may cost less, which would make a limit too hopeful. The supercell has 108 atoms, and its images lie 9.9 Å apart. There, at one mean-value k-point, away from Γ, VASP relaxed 230 defect structures with PBEsol, and then, with r²SCAN+rVV10, each defect's best at each charge that it held. A relaxation stops, often at its first step in the second functional, once it is predicted to gain under 4 meV more in the first or 8 meV in the second, and that gain is counted. One that runs out of steps may have up to 50 meV left. The size correction (after Kumagai and Oba) uses a static permittivity of 2.8 to 4.4 by axis.", "Aligned by the mean electrostatic potential, HSE06's valence-band top lies 0.50 eV below r²SCAN+rVV10's, and its conduction-band bottom 0.40 eV above r²SCAN+rVV10's, whose gap is 2.68 eV with the supercell's settings. HSE06 can make a gap this wide too narrow, and both limits too hopeful. In our tests the limits were up to 0.7 eV too hopeful in main-group oxides and nitrides, and the gaps fell shortest in salts, while those of titanates and a tantalate were about right. The chemical potentials are bounded by the crystal's competing phases, calculated in our DFT code with r²SCAN+rVV10 at 0 K, and by H₂ and O₂ at 1000 K and 1 bar, with free energies from CODATA and the NIST-JANAF tables. Any lower form of its own formula is ignored. These energies put the crystal 198 meV per atom above its competing phases of other formulas, so it is taken as level with them, which narrows the chemical potentials' range or fixes them. No growth is in equilibrium with so unstable a crystal. Its own atoms' chemical potentials are on average 0.20 eV higher than those that are used, and one element's may be many times that, which could shift a limit either way.", "p-type limit: not settled, since the atoms didn't settle around one form of H on C (+), which might pin first. The structures that did settle put it at 1.28 eV or more, counted from the valence-band top into the gap. With the Fermi level at that value, H on O (+) costs nothing. This is with chemical potentials, counted from the elements at 0 K, of 0.00 eV for C, −0.32 eV for H and −2.56 eV for O, in equilibrium with elemental C, solid CH₄ from the Materials Project and solid H₂O from the Materials Project. By these energies the crystal can't form from H₂ and O₂ at 1000 K and 1 bar (−0.71 eV for H and −1.10 eV for O).", "In that growth, with the Fermi level at the valence-band top, the formation energies, in the order in which the donors would pin it, are −1.28 eV for H on O (+), −1.25 eV for interstitial H (+), −0.25 eV for H on C (2+, spin 1/2), 1.45 eV for the O vacancy (2+), 0.78 eV for the O vacancy (+, spin 1/2), 0.82 eV for H on C (+), 0.91 eV for the H vacancy (+), 3.28 eV for the C vacancy (2+), 1.99 eV for O on H (+), 4.58 eV for interstitial O (2+), 3.39 eV for the C vacancy (+, spin 1/2), 3.44 eV for C on H (+) and 4.06 eV for interstitial O (+, spin 1/2). Where a defect costs more at a greater charge, by these energies it never takes that charge with the Fermi level in the gap. For interstitial C (2+), a lower form of C on H (+), C on H (3+), C on H (2+), C on O (2+) and O on C (2+) there is only a rough estimate from PBEsol, by which each would pin the Fermi level later. H on O (+) has 1 C at 1.10 Å, where O had 1 C at 1.23 Å, and lies 0.3 Å off the site.", "n-type limit: not settled, since the atoms didn't settle around one form of C on H (−) and the whole cell rearranged around one form of H on C (−), which might pin first. The structures that did settle put it at −0.60 eV or more, counted from the conduction-band bottom into the gap. Only with the Fermi level at that value would H on O (−) cost nothing. This is in the same growth.", "In that growth, with the Fermi level at the conduction-band bottom, the formation energies, in the order in which the acceptors would pin it, are 0.60 eV for H on O (−), 0.77 eV for O on H (−), 1.11 eV for H on C (−), 1.70 eV for interstitial H (−), 3.75 eV for the O vacancy (2−), 4.00 eV for O on C (2−), 2.34 eV for the H vacancy (−), 4.82 eV for interstitial O (2−), 2.52 eV for O on C (−, spin 1/2), 5.10 eV for interstitial C (2−), 2.61 eV for the O vacancy (−, spin 1/2), 3.15 eV for interstitial C (−, spin 1/2), 3.16 eV for interstitial O (−, spin 1/2), 3.38 eV for C on O (−, spin 1/2) and 5.76 eV for C on H (−). Where a defect costs more at a greater charge, by these energies it never takes that charge with the Fermi level in the gap. For the C vacancy (2−) there is only a rough estimate from PBEsol, by which it would pin the Fermi level later. H on O (−) has 1 C at 1.09 Å, where O had 1 C at 1.23 Å, and lies 0.3 Å off the site.", "The C vacancy (4+), the C vacancy (3+), the H vacancy (3+), the H vacancy (2+), the O vacancy (4+), the O vacancy (3+), interstitial C (4+), interstitial C (3+), interstitial H (3+), interstitial H (2+), interstitial O (4+), interstitial O (3+), C on O (4+), H on C (3+), H on O (3+), H on O (2+), O on C (4+), O on C (3+), O on H (3+) and O on H (2+) are left out, since each doesn't hold that charge here, and takes electrons from the valence band or from distant atoms. The C vacancy (4−), the C vacancy (3−), the H vacancy (3−), the H vacancy (2−), the O vacancy (4−), the O vacancy (3−), interstitial C (4−), interstitial C (3−), interstitial H (3−), interstitial H (2−), interstitial O (4−), interstitial O (3−), C on H (3−), C on H (2−), C on O (2−), H on C (3−), H on C (2−), H on O (3−), H on O (2−), O on C (4−), O on C (3−), O on H (3−) and O on H (2−) are left out, since each doesn't hold that charge here, and gives electrons to the conduction band or to distant atoms. Whether a defect holds a charge was tested only in PBEsol or r²SCAN, so a state that is left out might be held with the Fermi level between r²SCAN's band edge and HSE06's. A hole or an electron in a wide orbital that is made of a band's own states is taken to move with that band's edge from r²SCAN to HSE06. The formation energies above include that change, which is 0.50 eV for H on C (2+, spin 1/2), 0.80 eV for the O vacancy (2−), 0.80 eV for the O vacancy (−, spin 1/2), 0.80 eV for interstitial C (2−), 0.80 eV for interstitial H (−), 0.80 eV for interstitial O (2−), 0.80 eV for C on H (−), 0.80 eV for H on O (−) and 0.80 eV for O on C (2−).", "The remaining notes are on the crystal's structure and ground state.", "Its volume ends 9% smaller than in the measured structure from which it began. The calculation leaves out thermal and zero-point expansion."]}, "run_times": {"this_property": ["Our DFT code, r²SCAN single point, 2 runs (36 atoms): 6 s (32 k-points) and 9 s (120 k-points) on 16 vCPUs (AMD EPYC).", "Our DFT code, r²SCAN single point with band energies, 4 runs (36 atoms): from 8 s (32 k-points, bands at 38 k-points) to 12 s (32 k-points, bands at 118 k-points) on 16 vCPUs (AMD EPYC), summing to 37 s.", "Our DFT code, HSE06 single point with band energies (36 atoms, 32 k-points, bands at 1 k-point): 3.3 min on 16 vCPUs (AMD EPYC).", "Our DFT code, r²SCAN DFPT Γ-point phonons, permittivity and Born charges with their ground state (36 atoms, 60 k-points, further k-points of its own for the field's response): 89 s on 16 vCPUs (AMD EPYC).", "pydefect, finite-size charge corrections, 258 runs: 2 to 3 s each on 4 vCPUs, summing to 8.8 min.", "Our DFT code, r²SCAN DFPT permittivity and Born charges with their ground state (36 atoms, 60 k-points, further k-points of its own for the field's response): 28 s on 16 vCPUs (Intel Xeon).", "Our DFT code, RPA@r²SCAN dielectric matrix at one q-point with its ground state (36 atoms, 4 k-points, 1,387 empty bands, 150 eV screening cutoff): 91 s on 16 vCPUs (Intel Xeon).", "Our DFT code, DD-RSH-CAM single point (36 atoms, 32 k-points): 3.3 min on 16 vCPUs (Intel Xeon).", "Our DFT code, DD-RSH-CAM's screened stand-in single point with band energies (36 atoms, 32 k-points, bands at 1 k-point): 3.5 min on 16 vCPUs (Intel Xeon).", "Its runs, timed or not, include those on the perfect crystal, and any on an element, but not those behind its hull of competing phases."]}}